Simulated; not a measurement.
{"formula": "BiAlSe2", "space_group": "R-3m", "property": "lattice thermal conductivity", "of": {"temperature_K": 300}, "method": {"name": "harmonic phonons by finite displacements in r²SCAN+rVV10", "program": "Our DFT code for the forces and phonopy 4.13 for the interpolation, with our own scripts for the force constants and sums", "known_error": "In our tests of r²SCAN, 11 of 136 crystals with a measured structure had an imaginary mode, and in 7 crystals whose lowest mode was at 20i to 73i cm⁻¹, VASP's lay within 9 cm⁻¹ of it."}, "notes": ["The electrons are smeared by 0.15 eV, which weakens any anomaly that comes from the Fermi surface.", "In a metal an imaginary mode can depend on the functional: in our test on a compound without moments, one of about 70i cm⁻¹ in r²SCAN was a real 75 in PBEsol.", "The k-points can move a metal's low modes far: in our tests a denser mesh raised one by half in one metal, and made a large imaginary one real in another.", "Wavevectors q are in the reciprocal axes of the conventional cell.", "The vibrations are calculated without spin–orbit coupling, which can shift them with such heavy atoms."], "caution": "Some of these results are doubtful; see the notes after them.", "values": {"conductivity_W_per_m_K": null}, "structure": {"cell": {"a": 3.655, "c": 25.731}, "sites": [["Bi", "3a", 0, 0, 0], ["Al", "3b", 0, 0, 0.5], ["Se", "6c", 0, 0, 0.1124]], "relaxed_in": "r²SCAN+rVV10", "starting_structure": "a calculated one from the Alexandria database"}, "ground_state": {"method": "r²SCAN+rVV10", "program": "our DFT code", "energy_above_hull_meV_per_atom": 71, "magnetic_order": "none"}, "notes_on_the_results": {"notes": ["No conductivity was calculated, since the Boltzmann equation needs every phonon to be real.", "The imaginary modes weren't calculated again with more k-points, although too few can make one where the bands are steep.", "There are imaginary modes at 2 of the 4 wavevectors that were calculated. The lowest calculated mode is 49i cm⁻¹ at q = (1/2, 0, 1/2). It has 99% of its kinetic energy on Bi, and moves the atoms mostly perpendicular to c. Bi moves furthest. So the crystal, as calculated, would distort at 0 K, unless zero-point motion prevents it. Heat can make such a structure stable, which harmonic phonons can't show."]}, "run_times": {"this_property": ["Our DFT code, r²SCAN+rVV10 single point (4 atoms, 1,936 k-points): 24 s on 4 vCPUs (Intel Xeon).", "Our DFT code, r²SCAN+rVV10 single point, 18 runs: from 12 s (4 atoms, 1,936 k-points) to 84 s (8 atoms, 968 k-points) on 16 vCPUs, summing to 11 min.", "phonopy, phonon spectrum and thermal properties from given force constants (4 atoms): 2 s on 4 vCPUs (Intel Xeon).", "phonopy, phonon density of states from given force constants (4 atoms): 1 s on 4 vCPUs (AMD EPYC).", "Together these used 3.1 vCPU-hours."]}}